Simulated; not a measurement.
{"formula": "Mg4RhGa", "space_group": "C2/c", "property": "orbital make-up of the electronic states", "method": {"name": "r²SCAN, with Löwdin's projections of the states", "program": "our DFT code", "known_error": "In our tests on 61 crystals, our DFT code and VASP agreed within 0.05 eV on a centre and 1 point on a share nine times in ten, but another choice of orbitals often changes a share by 10 to 60% of itself, and typically moves a centre by 0.1 eV, or by 0.3 for an early metal's d and 0.7 for a metal's p."}, "notes": ["Our DFT code projects the states on free atoms' orbitals, made orthogonal by Löwdin's method, and our own script averages over energy, so counts and shares are approximate.", "A shell's centre is the mean energy of the middle 80% of its filled states, over all its element's atoms, and its marks are the means around their 10% and 90% points. Its count includes its share of the bonds, so a formally empty shell has one too.", "Energies are from the Fermi level, and states are counted down to −12 eV, or −17 for Ga 4s and Ga 4p. A shell may have gaps between its marks, so its centre is a mean and needn't be a level. Weight in a distant band can pull a mark far out, and the centre too.", "Densities of states are of both spins, and are converged to about 5%, except beside narrow peaks and in dips. Those at the Fermi level are averaged over about 0.1 eV, so beside a steep edge they take in its tail."], "caution": "Some of these results are doubtful; see the notes after them.", "values": {"filled_shells": {"Rh 4d": {"electrons_per_atom": 9.0, "centre_eV": -2.14, "lower_mark_eV": -3.4, "upper_mark_eV": -0.7}, "Ga 4s": {"electrons_per_atom": 1.7, "centre_eV": -6.17, "lower_mark_eV": -7.9, "upper_mark_eV": -2.3}, "Ga 4p": {"electrons_per_atom": 3.5, "centre_eV": -2.26, "lower_mark_eV": -4.6, "upper_mark_eV": -0.4}}, "states_at_the_fermi_level_per_eV_per_atom": 0.39, "mean_states_per_eV_per_atom_in_ranges_from_the_fermi_level": {"−1.5 to 0 eV": 0.58, "−0.3 to 0 eV": 0.36, "0 to 0.3 eV": 0.4, "0 to 1.5 eV": 0.37}, "shares_at_the_fermi_level_percent": {"Ga 4p": 32, "Rh 4d": 21, "Ga 4s": 2, "the rest": 46}, "states_at_the_fermi_level_per_eV_per_atom_of_its_element": {"Rh 4d": 0.48, "Ga 4s": 0.048, "Ga 4p": 0.73}}, "structure": {"cell": {"a": 8.08, "b": 12.034, "c": 5.509, "beta": 115.85}, "sites": [["Mg", "8f", 0.1133, 0.1753, 0.0697], ["Mg", "8f", 0.2099, 0.4305, 0.3136], ["Rh", "4e", 0, 0.0052, 0.25], ["Ga", "4e", 0, 0.6304, 0.25]], "relaxed_in": "r²SCAN", "starting_structure": "a calculated one from the Alexandria database"}, "ground_state": {"method": "r²SCAN", "program": "our DFT code", "energy_above_hull_meV_per_atom": 138, "magnetic_order": "none"}, "notes_on_the_results": {"notes": ["Within 1.5 eV of the Fermi level the density of states, per eV and atom and averaged over about 0.1 eV, is highest (0.75) at −0.40 eV. Within 1.5 eV of the Fermi level it is lowest (0.31) at +1.40 eV.", "The rest of the states lies in shells that aren't named, such as most elements' outer s, or in no orbital, as between the atoms. At the Fermi level it is so large that the named shells are a poor description. Most metals' empty p shells aren't projected on, so their neighbours' counts and shares take in part of that weight."]}, "run_times": {"this_property": ["Our DFT code, r²SCAN single point with density of states (12 atoms, 252 k-points, 1,573-point k-mesh for the density of states): 56 s on 16 vCPUs (Intel Xeon)."]}}